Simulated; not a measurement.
{"formula": "CsMn(CN)3", "space_group": "Fm-3m", "property": "quasiparticle band gap", "method": {"name": "G₀W₀ from HSE06, without phonons or spin–orbit coupling, but for the values that name the coupling", "program": "VASP 6.6.1", "known_error": "In our tests on 15 magnetic insulators of 3d metals, G₀W₀ from HSE06 was within 0.45 eV of the measured gap, mostly an optical one, in five of divalent manganese, and 0.8 to 1.8 eV too wide in the others, but in one more, which r²SCAN leaves nearly without a gap, it was 1.1 eV too narrow."}, "notes": ["The least direct gap is taken within one spin.", "HSE06 can hold up moments and open a false gap in a compound that is really a metal, as many with one d electron or a mixed valence are.", "VASP gives the quasiparticle levels, in the ground state's magnetic order, and our own scripts extrapolate them in k-points and basis and interpolate them between k-points.", "The remaining notes are on the crystal's structure and ground state.", "Without a U, r²SCAN can turn an insulating salt or complex with moments into a metal.", "r²SCAN can give a metal moments that are too large, or that the real one lacks, and can choose the wrong order."], "structure": {"cell": {"a": 10.053}, "sites": [["Cs", "8c", 0.25, 0.25, 0.25], ["Mn", "4a", 0, 0, 0], ["Mn", "4b", 0.5, 0.5, 0.5], ["C", "24e", 0.1902, 0, 0], ["N", "24e", 0.3071, 0, 0]], "relaxed_in": "r²SCAN", "starting_structure": "a calculated one from the Materials Project"}, "values": {"band_gap_eV": 1.31, "gap_type": "indirect", "valence_top_at": "Γ", "conduction_bottom_at": "L", "least_direct_gap_eV": 1.67, "least_direct_gap_at": "X", "numerical_error_eV": 0.21, "band_gap_with_spin_orbit_eV": 1.32, "band_gap_in_HSE06_eV": 1.51, "distance_between_the_two_spins'_valence_tops_eV": 0.64, "distance_between_the_two_spins'_conduction_bottoms_eV": 1.21, "quasiparticle_weight_at_valence_top": 0.71, "quasiparticle_weight_at_conduction_bottom": 0.71}, "ground_state": {"method": "r²SCAN", "program": "our DFT code", "energy_above_hull_meV_per_atom": 95, "band_gap_eV": 0.0, "magnetic_order": "ferromagnetic"}, "notes_on_the_results": {"notes": ["Both edges belong to the minority spin.", "The valence top of the minority spin lies 0.64 eV above the other spin's, and the conduction bottom of the minority spin lies 1.21 eV below the other spin's. The two bottoms lie 1.25 eV apart in HSE06.", "By their charge within the atoms' spheres, the states at the top are 73% Mn d and 11% N p, and those at the bottom 58% Mn d and 14% C p. Those at the other spin's bottom are 73% Mn d. In these runs HSE06's own gap is 1.51 eV. The electrons' permittivity ε∞, in the RPA on HSE06's orbitals, is 4.0 on the finest mesh. The quasiparticles' weights Z are 0.71 at the top and 0.71 at the bottom.", "Convergence: meshes of 4, 16 and 27 k-points, with the screening and the empty bands cut off at 100 eV, put the two edge states 1.35 eV apart. Extrapolating the mesh changes that by −0.04 eV, and extrapolating the basis by +0.01 eV. These steps are numerical, and only their sum is G₀W₀'s gap. The basis's effect was found on a coarse mesh, with cutoffs of up to 330 eV, and carried to these states by a fit on their orbitals. The gap's numerical error is about ±0.21 eV, mostly from the k-mesh. The error of the conduction bottoms' distance is about ±0.37 eV.", "With spin–orbit coupling and the spins along c, the gap is 1.32 eV and the two spins' conduction bottoms lie 1.19 eV apart. The shifts are those of like states in self-consistent r²SCAN+U, at the edges' k-points and others near them in energy. That run has a U of 4 eV, starts from the collinear filling of the d orbitals, and tries no other."]}, "run_times": {"this_property": ["Our DFT code, r²SCAN single point with band energies (16 atoms, 7×7×7 k-mesh, bands at 6 k-points, spin-polarised): 7 s on 16 vCPUs (AMD EPYC).", "Our DFT code, HSE06 single point with band energies, 2 runs (16 atoms, 75 k-points, spin-polarised): 75 s (bands at 5 k-points) and 79 s (bands at 2 k-points) on 16 vCPUs (AMD EPYC)."]}}